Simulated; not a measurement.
{"formula": "Mg2AlSbO6", "space_group": "R3", "property": "spontaneous polarisation and its reversal", "method": {"name": "r²SCAN, by the Berry phase along a path from a relaxed non-polar structure, at 0 K", "program": "The DFT code, with our own scripts for that structure, the path, the branch and the barrier", "known_error": "In our tests on 22 ferroelectric phases, the polarisation at 0 K was typically 28% from the one measured at finite temperature and usually too high, by half or more in all five with barriers under 5 meV per atom. At worst it was 6.6 times the measured one in SrBi₂Ta₂O₉ and 3.5 times in Sn₂P₂S₆, or 1.9 and 2.3 times other published values, which we took up only after seeing those misses. No measurement tests the barrier or the field."}, "notes": ["The polarisation is the change from the reference, a non-polar structure halfway to the reversed crystal, on the one branch that the Berry phase follows over 6 points of a path from there to the crystal, which are interpolated and not relaxed. It is the charge that this route carries, and one that moves other atoms, or turns whole molecules, can give another size or the opposite sign.", "The reference was relaxed with its symmetry held, and is given with its own axes, origin and order of sites.", "The shifts of the crystal's sites run from the reference to the crystal, and are measured from the mean of the O atoms.", "The ideal field comes from the path's steepest slope of the energy against the polarisation, with the whole crystal turning over at once. Real crystals switch at far lower fields, by moving the walls between domains, if they don't break down first.", "Of four far references that were found, DFT was given only the two that a learned potential, PET-OMat, chose after relaxing each itself. No value here is the potential's.", "References were sought only in the crystal's primitive cell. An antipolar order that needs a larger cell wasn't tried, and could lie far lower, even below the crystal.", "The values leave out spin–orbit coupling.", "The remaining notes are on the crystal's structure and ground state.", "The gap in r²SCAN is typically 20 to 30% too narrow, by our tests."], "caution": "Some of these results are doubtful; see the notes after them.", "values": {"spontaneous_polarisation_μC_per_cm2": 68.9, "switching_barrier_upper_bound_meV_per_atom": 74.9, "polar_well_depth_upper_bound_meV_per_atom": 40.2, "ideal_switching_field_upper_bound_MV_per_cm": 62.2, "its_components_along_the_axes_μC_per_cm2": {"c": 68.9}, "quanta_between_branches_μC_per_cm2": {"c": 216}, "shifts_along_the_polarisation_Å": {"Mg1": 1.28, "Mg2": 0.17, "Al": 0.2, "Sb": 0.17, "O1": 0.08, "O2": -0.08}, "reference_band_gap_eV": 4.13, "reference_energy_above_the_crystal_meV_per_atom": 40.2, "reference_structure": {"space_group": "R-3", "cell": {"a": 5.079, "c": 13.672}, "sites": [["Mg", "6c", 0, 0, 0.2911], ["Al", "3a", 0, 0, 0], ["Sb", "3b", 0, 0, 0.5], ["O", "18f", 0.0075, 0.3842, 0.2569]]}}, "structure": {"cell": {"a": 5.072, "c": 13.479}, "sites": [["Mg", "3a", 0, 0, 0], ["Mg", "3a", 0, 0, 0.4996], ["Al", "3a", 0, 0, 0.2111], ["Sb", "3a", 0, 0, 0.7088], ["O", "9b", 0.0453, 0.6994, 0.2784], ["O", "9b", 0.0508, 0.3579, 0.7806]], "relaxed_in": "r²SCAN", "starting_structure": "a calculated one from the Alexandria database"}, "ground_state": {"method": "r²SCAN", "program": "dft", "energy_above_hull_meV_per_atom": 33, "magnetic_order": "none"}, "notes_on_the_results": {"notes": ["The path has a hump, 49% of the way from the crystal to the reference. It may be far smaller or absent on a better path, and another route could be easier. Without the hump, the barrier would be the reference's own height.", "The path has a gap at every point that was calculated.", "Another reference, in space group R32, lies 340 meV per atom above the crystal. Its unrelaxed path's barrier is 340 meV per atom. By that route the polarisation would be 147 μC/cm² along −c, since other atoms end in other places, and so more or less charge is carried across the crystal.", "The search went on to far references, which take a large shear, or a shift of over 1.2 Å for some atom or 0.56 Å as a root mean square. Their paths' values are printed only for comparison, since a real crystal may well not switch by so long a route.", "A far one, in space group R-3m, lies 394 meV per atom above the crystal. Its unrelaxed path's barrier is 394 meV per atom, and it carries 68.9 μC/cm².", "A far one, in space group C2/m, lies 392 meV per atom above the crystal. Its unrelaxed path's barrier is 1135 meV per atom, and it carries 3.0 μC/cm²."]}, "run_times": {"this_property": ["r²SCAN relaxation, 4 runs (10 atoms): from 8 s (100 k-points, 2 steps) to 10 s (108 k-points, 9 steps) on 4 vCPUs (AMD EPYC), summing to 38 s.", "r²SCAN relaxation (10 atoms, 108 k-points, 11 steps): 13 s on 16 vCPUs (AMD EPYC).", "r²SCAN single point, 4 runs (10 atoms): from 8 s to 14 s (both of those: 7×7×7 k-mesh) on 4 vCPUs (AMD EPYC), summing to 41 s.", "r²SCAN single point with band energies, 11 runs (10 atoms): from 5 s (108 k-points, bands at 3 k-points) to 13 s (108 k-points, bands at 65 k-points) on 4 vCPUs (AMD EPYC), summing to 89 s.", "r²SCAN single point with Berry-phase polarisation, 31 runs (10 atoms): from 6 s (5×5×5 k-mesh) to 15 s (7×7×7 k-mesh) on 4 vCPUs (AMD EPYC), summing to 5.2 min.", "The learned potential PET-OMat, screening of polarisation-switching paths (10 atoms, 4 paths): 16 s on 4 vCPUs (Intel Xeon).", "Together these used 37 vCPU-minutes."]}}